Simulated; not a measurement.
{"formula": "Sr2ZnUO6", "space_group": "P2_1/c", "property": "elastic stiffness", "method": {"name": "r²SCAN, from the stresses under strains of about 1% with the atoms relaxed, at 0 K", "program": "dft", "known_error": "In our tests of r²SCAN on semiconductors and insulators without moments, the bulk modulus was typically 6% from the measured one (167 crystals), and the shear modulus 4%, mostly too high (57)."}, "notes": ["The constants are the independent ones, in Voigt's notation, with x along a and y in the plane of a and b.", "The first three moduli are a polycrystal's, as Hill's means of Reuss's and Voigt's bounds, and they give the sound speeds and the Debye temperature. The hydrostatic bulk modulus is a single crystal's, in the limit of zero pressure. The minimum conductivity is Cahill's estimate of what vibrations alone would carry in the same solid fully disordered, at high temperature, and isn't the crystal's.", "An elastically stable crystal can still have unstable vibrations.", "The values leave out spin–orbit coupling.", "The remaining notes are on the crystal's structure and ground state.", "Where empty 5f levels set the gap, that in r²SCAN can be far narrower than a hybrid functional's, and we haven't tested it against measurement.", "With spin–orbit coupling a gap in r²SCAN is usually too narrow, so it needn't be nearer the real one than the gap without."], "structure": {"cell": {"a": 5.797, "b": 5.835, "c": 10.01, "beta": 125.14}, "sites": [["Sr", "4e", 0.2407, 0.0356, 0.7484], ["Zn", "2a", 0, 0, 0], ["U", "2d", 0.5, 0, 0.5], ["O", "4e", 0.1769, 0.2097, 0.4618], ["O", "4e", 0.2496, 0.7161, 0.459], ["O", "4e", 0.3279, 0.0189, 0.252]], "relaxed_in": "r²SCAN", "starting_structure": "a calculated one from the Materials Project"}, "values": {"bulk_modulus_GPa": 127, "shear_modulus_GPa": 45.6, "young_modulus_GPa": 122, "poisson_ratio": 0.34, "elastically_stable": true, "elastic_constants_GPa": {"C11": 197, "C12": 91.1, "C13": 105, "C22": 176, "C23": 101, "C33": 177, "C44": 62.6, "C55": 52.7, "C66": 34.9, "C15": 2.0, "C25": 3.9, "C35": -4.9, "C46": 4.5}, "density_g_per_cm3": 6.89, "hydrostatic_bulk_modulus_GPa": 127, "bulk_modulus_bounds_GPa": [127, 127], "shear_modulus_bounds_GPa": [44.3, 46.9], "universal_anisotropy_index": 0.3, "bulk_over_shear_modulus": 2.78, "young_moduli_along_x_y_z_GPa": [126, 111, 100.0], "linear_compressibilities_along_x_y_z_per_TPa": [2.31, 3.03, 2.55], "longitudinal_sound_speed_km_per_s": 5.22, "transverse_sound_speed_km_per_s": 2.57, "mean_sound_speed_km_per_s": 2.89, "debye_temperature_K": 358, "minimum_lattice_thermal_conductivity_W_per_m_K": 1.0}, "ground_state": {"method": "r²SCAN", "program": "dft", "energy_above_hull_meV_per_atom": 35, "magnetic_order": "none"}, "run_times": {"this_property": ["r²SCAN relaxation in a fixed cell for the elastic constants, 9 runs (20 atoms, 72 k-points): from 13 s (2 steps) to 31 s (5 steps) on 16 vCPUs (AMD EPYC), summing to 3.3 min."]}}